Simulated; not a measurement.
{"formula": "SrGaF6", "space_group": "Fm-3m", "property": "band gap", "method": {"name": "HSE06, without phonons or spin–orbit coupling", "program": "The DFT code, with its own PAW data", "known_error": "We have no test on such magnets, and in our tests on 44 magnetic insulators of 3d metals HSE06 missed the measured gap by 0.7 eV on average."}, "notes": ["The remaining notes are on the crystal's structure and ground state.", "r²SCAN can give a metal moments that are too large, or that the real one lacks, and can choose the wrong order."], "caution": "The crystal's structure or ground state is in some doubt; see the notes after the results.", "structure": {"cell": {"a": 8.581}, "sites": [["Sr", "4a", 0, 0, 0], ["Ga", "4b", 0.5, 0.5, 0.5], ["F", "24e", 0.281, 0, 0]], "relaxed_in": "r²SCAN", "starting_structure": "a calculated one from the Alexandria database"}, "values": {"band_gap_eV": 0.72, "gap_type": null, "least_direct_gap_eV": null, "sizes_of_the_largest_moments_within_atomic_spheres_μB": {"F": 0.17}}, "ground_state": {"method": "r²SCAN", "program": "dft", "energy_above_hull_meV_per_atom": 187, "band_gap_eV": 0.0, "magnetic_order": "ferromagnetic", "kind_of_order_is_decided_in_this_method": false}, "notes_on_the_results": {"notes": ["By itself the majority spin has a gap of 9.24 eV, and the minority spin one of 0.72.", "The band edges were sought over the whole zone, but the least direct gap wasn't.", "HSE06's state is the lowest that the DFT code found in a search among other orbitals, spin states and valences, in the ground state's cell and magnetic order.", "It lies 31 meV per atom below the state that HSE06 reaches without a search, which has no gap.", "Its electrons have less symmetry than the structure, which wasn't relaxed in that state.", "A distortion would probably widen the gap.", "The search can miss a lower state, and doesn't try orders of the charges or orbitals that need a larger cell.", "The gap is from a k-mesh of 125 points, and changes by under 1% on one of 343.", "The structure was relaxed as a metal's, since r²SCAN leaves it no gap.", "The remaining notes are on the crystal's structure and ground state.", "The magnetic order is undecided, since the lowest states are too close to rank with confidence.", "The crystal's carriers and moments are those of holes in its anions' p bands. A functional without exact exchange spreads such holes too far, and so can a hybrid on the same symmetric structure. A real crystal would probably trap them, on single anions or in bonds between two, and not be a magnetic metal."]}, "run_times": {"this_property": ["HSE06 single point (8 atoms, 5×5×5 k-mesh, spin-polarised): 26 s on 16 vCPUs (Intel Xeon).", "HSE06 search for a lower state of the electrons (8 atoms, 5×5×5 k-mesh, spin-polarised): 10 min on 16 vCPUs (Intel Xeon).", "HSE06 single point with a search for the band edges (8 atoms, 5×5×5 k-mesh, spin-polarised): 33 s on 16 vCPUs (Intel Xeon).", "HSE06 single point with a search for the band edges, on a denser k-mesh (8 atoms, 7×7×7 k-mesh, spin-polarised): 82 s on 16 vCPUs (Intel Xeon).", "Together these used 3.3 vCPU-hours."]}}